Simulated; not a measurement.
{"material": "amorphous SiO₂/largely crystalline HfO₂ with an oxide layer of 50% Gd and 50% Sm, at 3.6×10¹⁴ cations/cm²", "family": "thinner and thicker dipole layers between amorphous silica and largely crystalline hafnia", "design": {"dopant": "Sm", "codopant": "Gd", "share": 50, "cations": 4}, "added_cations_1e14_per_cm2": {"Gd": 1.81, "Sm": 1.81}, "method": "Learned potentials made this structure. NEP89 quenched the two films, and PET-MAD relaxed them, and then, with every mass set to 25 u, melted the middle of the stack at 5000 K, held it at 3200 K for 4.5 ps, cooled it to 1400 K in 9 ps and then to 100 K, and relaxed it. r²SCAN in VASP at 420 eV (PAW, Γ point, dipole correction) then relaxed it for up to 12 steps, towards 0.12 eV/Å. Atoms tagged 0 stayed where the potentials put them, and those tagged 2 moved as one body. A threshold shift is the vacuum step of a blank, which is the same stack with a layer of HfO₂, less this stack's. The learned potential is poor for open 4f shells, so it melted Y in place of Gd, and only the DFT relaxation tells the two apart. There Gd is trivalent, with its 4f electrons held in the core, so their levels are left out of the gap. The learned potential is poor for open 4f shells, so it melted Y in place of Sm, and only the DFT relaxation tells the two apart. There Sm is trivalent, with its 4f electrons held in the core, so their levels are left out of the gap. Our DFT code has no PAW file of Eu, Gd or Yb with 4f in the core, so VASP calculated these cells. The undoped ones are our DFT code's. The blank's layer has as many cations as this one. What HSE06 adds to the blank is taken from a blank with eight. No cell was tested for whether bonds still join the silica to the hafnia.", "check_against_measurements": "At this dose the method failed its check. With La, Al and Y, mean shifts from the blank were 0.165 V off, where predicting no shift gives 0.166, though the three came out in the measured order. From the stack with no layer, which wasn't the check's zero, they were 0.05 V off. The measured values were interpolated or scaled from other doses, and the other elements and quantities are unchecked at this one. Measured with Gd alone, in other stacks: about −0.35 V from a cap of unknown dose, though +0.11 V without the gate's silicon overlayer (Caraveo-Frescas et al., Applied Physics Letters, 2012). No measured shift was compared for Sm.", "limits": "There is no silicon channel, gate metal or fixed charge, and the layer was put at the interface by hand. The potentials have no explicit long-range electrostatics. PET-MAD's energies favour large dipoles more than r²SCAN's do, so it probably exaggerates differences between layers. The slab's free faces can set its gap. The melt's height is fixed by an assumed volume for each oxide, which the added thickness mostly repeats.", "note": "This is one small glass. Its step scatters from glass to glass by 0.6 to 1.2 V, depending on the layer, so only the mean of many is a prediction. A state's shares are of its weight inside VASP's PAW spheres, and another division would give other shares.", "caution": "Some of these results are doubtful; see the notes after them.", "zero_of_the_shifts": "The blank only adds HfO₂ to HfO₂, which should shift nothing, yet its vacuum step lies 0.21 ± 0.05 V from that of the stack with no layer, for an unknown cause. So the zero of these shifts is unsure by about that much, and those from the blank were mostly more negative than the measured ones.", "threshold_shift_of_all_cells_V": {"mean": -0.301, "standard_error": 0.076, "cells": 128, "mean_from_the_stack_with_no_layer": -0.088}, "r2SCAN": {"vacuum_step_hafnia_less_silica_eV": -0.642, "slab_gap_eV": 4.167, "highest_filled_state_shares": {"Si": 0.0, "O": 0.95, "Hf": 0.05, "Sm": 0.0, "Gd": 0.0}, "lowest_empty_state_shares": {"Si": 0.0, "O": 0.16, "Hf": 0.67, "Sm": 0.13, "Gd": 0.04}, "threshold_shift_V": -0.024, "largest_force_left_eV_per_angstrom": 0.25, "dopants": {"Gd": {"effective_coordination_number": 5.8, "oxygen_bond_angstrom": 2.342, "share_of_its_oxygens_on_Si": 0.36, "share_of_its_oxygens_on_Hf": 0.91}, "Sm": {"effective_coordination_number": 4.97, "oxygen_bond_angstrom": 2.298, "share_of_its_oxygens_on_Si": 0.44, "share_of_its_oxygens_on_Hf": 0.78}}, "Si_O_Si_bridges": 42, "oxygens_on_one_Si": 12, "O_O_bonds": 0}, "structure_from_the_learned_potentials": {"cell_angstrom": [10.5, 10.5, 28.0], "elements": "Si O Si O O O O O O Si O O Si O O O Si O O O Si O O O Si O O O O O Si O Si Si Si Si Si Si O O O O O Si Si O O O Si O O Si O Si Si O O Si O Si O O O O Si O O O O O Si O O O O Hf O O O O Hf O O Hf O Hf Hf O O O O O Hf O Hf O Hf O Hf Hf Hf O Hf O Hf O Hf O Hf O O Hf O O Hf O Hf O O O O O O Hf Hf Hf Hf O O O O Hf O O O O O O O O O Hf O O O O O Sm O Gd O Sm Gd O", "tags": "1101011001111011100000001111101011110001110010010010100110011011100100011222211212221212111121121112121222112221121122111211122112222222111122121111111111", "positions_angstrom": [[5.624, 10.194, 15.713], [7.984, 9.178, 10.82], [9.562, 9.841, 6.533], [0.5, 6.257, 11.6], [8.583, 8.67, 5.925], [1.28, 3.347, 12.368], [1.393, 0.61, 12.547], [3.155, 3.699, 8.088], [9.185, 4.072, 5.828], [2.387, 3.104, 11.214], [2.009, 10.219, 10.075], [10.416, 8.809, 11.564], [7.907, 7.901, 9.72], [2.905, 9.26, 7.82], [3.703, 8.325, 10.381], [5.648, 3.563, 9.915], [2.521, 8.846, 9.373], [1.441, 1.63, 7.524], [7.373, 2.01, 6.008], [2.531, 6.176, 7.538], [7.741, 3.559, 6.459], [5.068, 5.57, 7.818], [2.299, 7.861, 5.597], [6.284, 1.317, 8.279], [9.054, 9.543, 12.034], [1.47, 3.151, 9.866], [9.393, 7.295, 9.649], [3.606, 4.012, 11.737], [8.985, 3.142, 12.476], [8.574, 0.166, 7.55], [6.479, 6.819, 12.004], [7.752, 3.458, 8.115], [3.962, 8.402, 12.007], [6.767, 2.654, 9.128], [4.802, 4.636, 10.847], [8.084, 2.019, 11.769], [7.122, 0.737, 7.023], [2.515, 6.272, 5.92], [0.587, 4.054, 7.543], [3.605, 9.992, 12.337], [9.154, 0.741, 11.996], [3.824, 5.566, 9.918], [2.121, 0.061, 5.62], [1.067, 1.28, 5.955], [6.501, 2.027, 14.145], [4.037, 5.784, 5.443], [10.129, 0.573, 5.62], [1.355, 7.763, 9.534], [3.575, 5.255, 8.372], [0.416, 9.106, 7.044], [5.648, 5.404, 11.97], [7.108, 8.424, 6.624], [10.483, 3.35, 14.804], [5.492, 5.781, 6.257], [1.964, 9.177, 6.494], [5.511, 8.112, 12.221], [3.151, 7.632, 13.158], [1.657, 3.068, 8.26], [7.347, 8.009, 8.183], [2.525, 0.343, 11.447], [6.947, 6.84, 10.445], [6.373, 9.893, 6.464], [6.678, 1.836, 12.547], [3.22, 1.729, 11.098], [0.185, 7.464, 10.622], [0.985, 2.749, 5.246], [1.237, 5.369, 5.372], [7.803, 2.102, 10.225], [6.233, 7.219, 5.991], [6.572, 4.59, 5.931], [0.334, 4.105, 5.943], [7.528, 6.894, 13.164], [2.616, 2.352, 14.753], [2.326, 7.95, 20.934], [0.563, 3.017, 22.749], [4.075, 6.837, 21.221], [5.82, 5.43, 20.735], [9.704, 6.635, 16.863], [5.403, 0.917, 14.593], [7.579, 0.21, 22.686], [5.766, 5.704, 17.885], [4.071, 3.021, 22.747], [0.569, 0.208, 22.692], [4.068, 1.586, 21.222], [0.677, 1.521, 19.11], [0.575, 6.834, 21.227], [9.462, 2.488, 18.552], [7.566, 3.02, 22.745], [5.582, 0.567, 17.093], [0.254, 4.112, 18.607], [8.563, 3.968, 17.409], [9.277, 5.558, 14.509], [9.317, 4.169, 22.322], [7.449, 6.395, 18.92], [5.723, 1.948, 18.434], [2.313, 0.173, 20.737], [9.309, 5.661, 18.481], [1.702, 8.558, 15.419], [9.03, 0.122, 15.483], [2.316, 4.169, 22.322], [0.708, 8.018, 17.148], [5.818, 2.701, 20.927], [1.24, 2.467, 16.18], [4.067, 5.46, 22.688], [0.564, 1.583, 21.22], [4.081, 8.269, 22.749], [8.174, 4.23, 15.408], [2.479, 3.793, 17.126], [5.82, 4.17, 22.316], [7.574, 8.269, 22.747], [5.825, 7.953, 20.926], [3.239, 7.214, 15.206], [9.792, 1.543, 16.882], [9.318, 5.429, 20.741], [2.164, 5.326, 18.511], [7.611, 1.817, 19.07], [9.328, 9.422, 22.318], [9.328, 7.951, 20.934], [3.942, 1.49, 19.124], [1.6, 9.117, 18.48], [2.134, 6.568, 16.94], [0.579, 8.266, 22.754], [5.49, 3.738, 17.613], [2.232, 0.398, 18.657], [0.048, 2.024, 13.213], [7.57, 1.585, 21.216], [5.827, 9.419, 22.317], [4.045, 6.118, 18.907], [9.607, 9.082, 16.459], [5.822, 0.177, 20.735], [7.566, 5.462, 22.694], [7.574, 6.836, 21.221], [4.071, 0.21, 22.691], [2.316, 2.697, 20.937], [9.323, 0.176, 20.731], [2.311, 5.425, 20.739], [2.587, 5.432, 14.522], [4.367, 9.2, 15.448], [7.961, 1.867, 14.878], [0.586, 6.656, 19.049], [0.569, 5.458, 22.699], [2.326, 9.419, 22.323], [7.098, 9.556, 15.618], [9.317, 2.704, 20.929], [6.166, 3.542, 14.637], [2.212, 0.758, 16.71], [4.662, 6.123, 16.189], [0.672, 5.256, 13.445], [7.165, 5.758, 16.174], [4.004, 4.039, 15.403], [8.85, 9.397, 13.649], [8.234, 7.46, 15.115], [2.526, 10.482, 14.586], [0.31, 0.718, 14.747]]}, "structure_after_r2SCAN": {"cell_angstrom": [10.5, 10.5, 28.0], "elements": "Si O Si O O O O O O Si O O Si O O O Si O O O Si O O O Si O O O O O Si O Si Si Si Si Si Si O O O O O Si Si O O O Si O O Si O Si Si O O Si O Si O O O O Si O O O O O Si O O O O Hf O O O O Hf O O Hf O Hf Hf O O O O O Hf O Hf O Hf O Hf Hf Hf O Hf O Hf O Hf O Hf O O Hf O O Hf O Hf O O O O O O Hf Hf Hf Hf O O O O Hf O O O O O O O O O Hf O O O O O Sm O Gd O Sm Gd O", "tags": "1101011001111011100000001111101011110001110010010010100110011011100100011222211212221212111121121112121222112221121122111211122112222222111122121111111111", "positions_angstrom": [[5.204, 9.502, 15.548], [7.881, 8.955, 10.708], [9.562, 9.841, 6.533], [0.414, 5.933, 11.387], [8.583, 8.67, 5.925], [1.05, 2.969, 12.338], [1.219, 0.141, 12.57], [3.155, 3.699, 8.088], [9.185, 4.072, 5.828], [2.255, 2.856, 11.272], [1.955, 10.045, 10.084], [10.285, 8.473, 11.547], [7.841, 7.681, 9.664], [2.905, 9.26, 7.82], [3.65, 8.109, 10.318], [5.553, 3.424, 9.87], [2.48, 8.709, 9.337], [1.441, 1.63, 7.524], [7.373, 2.01, 6.008], [2.531, 6.176, 7.538], [7.741, 3.559, 6.459], [5.068, 5.57, 7.818], [2.299, 7.861, 5.597], [6.284, 1.317, 8.279], [8.929, 9.282, 11.923], [1.482, 3.005, 9.857], [9.316, 7.057, 9.548], [3.485, 3.794, 11.716], [8.848, 2.708, 12.74], [8.574, 0.166, 7.55], [6.457, 6.533, 11.888], [7.752, 3.458, 8.115], [3.861, 8.036, 11.967], [6.782, 2.628, 9.146], [4.693, 4.431, 10.846], [8.037, 1.684, 11.789], [7.122, 0.737, 7.023], [2.515, 6.272, 5.92], [0.587, 4.054, 7.543], [3.452, 9.592, 12.36], [9.155, 0.451, 11.843], [3.791, 5.453, 9.944], [2.121, 0.061, 5.62], [1.067, 1.28, 5.955], [6.162, 1.292, 13.991], [4.037, 5.784, 5.443], [10.129, 0.573, 5.62], [1.288, 7.631, 9.457], [3.575, 5.255, 8.372], [0.416, 9.106, 7.044], [5.614, 5.127, 11.956], [7.108, 8.424, 6.624], [9.962, 2.674, 15.092], [5.492, 5.781, 6.257], [1.964, 9.177, 6.494], [5.422, 7.754, 12.209], [3.02, 7.186, 13.057], [1.657, 3.068, 8.26], [7.347, 8.009, 8.183], [2.418, 0.04, 11.526], [6.844, 6.597, 10.31], [6.373, 9.893, 6.464], [6.608, 1.232, 12.424], [3.078, 1.47, 11.312], [0.114, 7.222, 10.507], [0.985, 2.749, 5.246], [1.237, 5.369, 5.372], [7.806, 2.156, 10.295], [6.233, 7.219, 5.991], [6.572, 4.59, 5.931], [0.334, 4.105, 5.943], [7.653, 6.587, 12.904], [1.85, 1.727, 14.641], [1.851, 6.76, 20.802], [0.088, 1.826, 22.617], [3.6, 5.646, 21.089], [5.345, 4.24, 20.603], [9.179, 5.733, 16.825], [5.048, 0.161, 14.346], [7.104, -0.98, 22.554], [5.321, 4.793, 17.778], [3.596, 1.83, 22.616], [0.094, -0.982, 22.56], [3.593, 0.395, 21.091], [0.188, 0.469, 19.006], [0.1, 5.643, 21.096], [8.951, 1.482, 18.501], [7.092, 1.829, 22.613], [5.134, -0.08, 16.881], [-0.109, 3.03, 18.204], [8.033, 2.985, 17.422], [8.665, 4.791, 14.429], [8.842, 2.979, 22.19], [7.01, 5.368, 18.868], [5.241, 1.097, 18.381], [1.838, -1.017, 20.606], [8.847, 4.644, 18.375], [1.236, 7.67, 15.232], [8.614, -0.655, 15.33], [1.842, 2.978, 22.191], [0.228, 7.063, 16.941], [5.344, 1.511, 20.796], [0.724, 1.731, 16.374], [3.592, 4.27, 22.557], [0.09, 0.393, 21.088], [3.606, 7.078, 22.617], [7.805, 3.331, 15.357], [2.222, 2.97, 17.024], [5.345, 2.98, 22.185], [7.099, 7.079, 22.615], [5.35, 6.763, 20.794], [2.861, 6.468, 15.052], [9.328, 0.584, 16.858], [8.843, 4.239, 20.61], [1.765, 4.431, 18.356], [7.116, 0.765, 18.958], [8.853, 8.231, 22.186], [8.853, 6.761, 20.802], [3.513, 0.395, 19.011], [1.124, 8.143, 18.253], [1.68, 5.682, 16.784], [0.104, 7.076, 22.623], [5.01, 2.871, 17.573], [1.772, -0.602, 18.546], [0.004, 1.564, 13.4], [7.095, 0.395, 21.084], [5.352, 8.228, 22.186], [3.582, 5.211, 18.831], [9.202, 8.171, 16.136], [5.347, -1.014, 20.603], [7.091, 4.272, 22.563], [7.1, 5.646, 21.09], [3.596, -0.98, 22.559], [1.841, 1.507, 20.805], [8.848, -1.014, 20.599], [1.836, 4.235, 20.607], [2.159, 4.819, 14.269], [3.952, 8.48, 15.4], [7.524, 1.129, 14.9], [0.124, 5.567, 18.95], [0.094, 4.268, 22.568], [1.851, 8.229, 22.191], [6.672, 8.842, 15.509], [8.842, 1.513, 20.797], [5.748, 2.79, 14.469], [1.793, 0.019, 16.664], [4.215, 5.339, 16.066], [0.056, 4.861, 13.217], [6.688, 4.808, 16.185], [3.496, 3.269, 15.146], [8.461, 9.118, 13.451], [7.633, 6.644, 15.181], [2.051, 9.693, 14.549], [-0.1, 0.02, 14.699]]}, "notes_on_the_results": {"known_limit": "Where our DFT code holds a lanthanide's 4f shell in the core, it uses pslibrary's PAW files with an added f projector. That projector was set by agreement with VASP, so a repeat in VASP isn't wholly independent. "}, "run_times": ["melt and quench of 2 cells with the learned potential PET-MAD, 64 runs (154 atoms): 2,703 to 4,880 s each on 4 vCPUs (AMD EPYC).", "r²SCAN relaxation in VASP, 128 runs (154 atoms): 825 to 3,685 s each on 16 vCPUs (AMD EPYC, Intel Xeon).", "HSE06 single point in VASP, 4 runs (154 atoms): 1,452 to 1,565 s each on 16 vCPUs (AMD EPYC)."]}